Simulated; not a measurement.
{"formula": "Nd2Si2O7", "space_group": "P2_1/c", "property": "band gap", "method": {"name": "HSE06, without phonons or spin–orbit coupling", "program": "our DFT code", "known_error": "In our tests on 19 crystals other than halides to which it gave over 6 eV, HSE06 missed the measured gap, mostly an edge of absorption, by 0.65 eV on average, and was usually too narrow."}, "notes": ["Real 4f levels can lie within the gap, and absorb light below it.", "Coordinates of k are in the reciprocal axes of the conventional cell.", "The remaining notes are on the crystal's structure and ground state.", "The measured crystal that matches it was made under high pressure, and may be only metastable at normal pressure.", "Nd is calculated as trivalent, with its 4f electrons held in the core, so their moment and levels are left out. Its PAW file is pslibrary's, regenerated with an added f projector that was set by agreement with VASP."], "structure": {"cell": {"a": 6.681, "b": 6.738, "c": 12.8, "beta": 108.46}, "sites": [["Nd", "4e", 0.0306, 0.1061, 0.3606], ["Nd", "4e", 0.3613, 0.1854, 0.1576], ["Si", "4e", 0.2055, 0.5745, 0.393], ["Si", "4e", 0.3948, 0.6743, 0.0852], ["O", "4e", 0.0022, 0.7178, 0.3358], ["O", "4e", 0.1619, 0.1071, 0.9634], ["O", "4e", 0.2231, 0.007, 0.5494], ["O", "4e", 0.2892, 0.504, 0.2928], ["O", "4e", 0.3034, 0.6738, 0.657], ["O", "4e", 0.3811, 0.0828, 0.3438], ["O", "4e", 0.4011, 0.7139, 0.4711]], "relaxed_in": "r²SCAN", "starting_structure": "a measured one from the Crystallography Open Database"}, "values": {"band_gap_eV": 6.37, "gap_type": "direct", "valence_top_at": "zone-boundary point k = (0.5, 0, 0)", "conduction_bottom_at": "zone-boundary point k = (0.5, 0, 0)", "least_direct_gap_eV": 6.37}, "ground_state": {"method": "r²SCAN", "program": "our DFT code", "energy_above_hull_meV_per_atom": 0, "band_gap_eV": 5.23, "magnetic_order_without_4f_moments": "none"}, "run_times": {"this_property": ["Our DFT code, HSE06 single point with band energies (44 atoms, 12 k-points, bands at 6 k-points): 5.2 min on 16 vCPUs (AMD EPYC)."]}}